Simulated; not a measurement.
{"material": "amorphous Si₄₉B₃₇Al₁₄ oxynitride with 48% N", "nominal_atomic_percent": {"Al": 5.82, "B": 15.37, "N": 28.06, "O": 30.4, "Si": 20.36}, "how_its_cells_were_made": "The learned potential PET-MAD-S 1.6 cooled 6 melts of about 101 atoms (starting temperature 3800 to 4200 K) at 110 K/ps, with its pressure corrected to DFT's, to 45% of their starting temperature, and then to 300 K in a few ps. VASP, in r²SCAN+rVV10 without spin, then relaxed each glass's atoms and volume at 0 K. Springs kept the hot anions from pairing. So fast a quench leaves more disorder than a real glass has, and the composition may really crystallise or unmix.", "caution": "Some of these results are doubtful; see the notes after them.", "cell": "Number 5 of 6. One cell's values scatter about the glass's.", "atoms_in_the_cell": {"Al": 6, "B": 16, "N": 28, "O": 31, "Si": 20}, "structure": {"method": "A learned potential's quench, last relaxed in r²SCAN+rVV10 by our DFT code.", "cubic_cell_side_angstrom": 10.837, "positions_angstrom": {"Al": [[4.3, 0.05, 1.91], [1.78, 8.39, 6.0], [3.06, 1.12, 10.45], [9.01, 0.29, 7.07], [5.94, 9.6, 7.22], [1.39, 5.42, 1.25]], "B": [[10.6, 7.01, 1.64], [10.54, 4.58, 8.9], [10.15, 0.64, 3.85], [3.14, 7.03, 10.37], [9.95, 0.94, 1.37], [5.34, 3.95, 5.29], [5.6, 8.28, 2.98], [8.23, 6.23, 4.86], [10.37, 2.3, 10.15], [10.4, 9.21, 4.34], [6.9, 6.36, 2.62], [1.22, 7.29, 3.56], [3.02, 2.8, 6.03], [9.48, 2.17, 5.9], [5.08, 9.73, 10.21], [0.69, 2.95, 6.38]], "N": [[9.88, 7.98, 6.95], [10.12, 8.34, 9.75], [2.99, 9.52, 5.14], [0.63, 6.47, 2.59], [6.73, 7.76, 2.24], [4.53, 9.23, 2.63], [1.93, 3.7, 6.25], [6.82, 3.48, 10.62], [4.38, 3.28, 6.21], [6.39, 5.3, 1.76], [5.22, 7.83, 7.04], [5.88, 3.37, 4.1], [7.72, 9.81, 6.99], [9.85, 1.26, 2.69], [9.45, 1.89, 0.32], [5.17, 7.65, 4.27], [7.55, 5.66, 3.73], [7.54, 7.22, 5.66], [4.82, 0.11, 6.64], [2.72, 0.62, 8.7], [2.71, 6.26, 0.43], [3.43, 5.68, 7.62], [3.84, 2.82, 10.75], [5.66, 5.23, 5.97], [0.42, 8.05, 4.59], [10.55, 10.57, 8.03], [7.81, 6.74, 10.63], [1.32, 6.47, 6.23]], "O": [[9.94, 8.19, 1.63], [4.33, 0.82, 4.0], [9.53, 5.9, 5.14], [9.69, 5.67, 8.89], [0.63, 1.98, 7.31], [4.27, 10.56, 0.09], [5.19, 10.04, 8.87], [8.1, 9.41, 0.39], [5.73, 8.67, 10.71], [1.5, 8.68, 7.73], [2.58, 7.38, 3.63], [3.64, 7.79, 9.39], [8.79, 4.53, 0.71], [0.71, 1.58, 9.88], [9.08, 9.15, 4.71], [10.6, 6.23, 0.44], [5.27, 1.72, 8.91], [3.7, 3.13, 2.79], [0.14, 10.34, 3.95], [7.74, 2.94, 2.35], [10.09, 3.43, 9.42], [10.38, 3.21, 5.68], [2.68, 1.49, 5.74], [10.47, 10.58, 0.74], [0.97, 4.75, 8.42], [9.61, 0.97, 5.18], [5.51, 1.35, 1.99], [1.6, 3.71, 1.32], [8.68, 2.01, 6.97], [5.29, 4.29, 8.75], [2.73, 1.13, 1.41]], "Si": [[1.01, 0.87, 8.4], [4.73, 4.58, 7.28], [1.86, 5.18, 7.11], [3.7, 8.52, 3.95], [4.35, 0.6, 8.17], [7.3, 5.12, 0.33], [5.3, 3.07, 9.88], [8.23, 2.99, 0.78], [4.96, 2.18, 3.26], [9.72, 9.25, 0.37], [6.96, 4.19, 3.02], [4.01, 7.19, 7.94], [8.46, 8.57, 6.14], [2.96, 2.85, 1.38], [9.5, 6.73, 10.07], [7.09, 8.14, 0.59], [10.61, 6.9, 5.8], [5.87, 6.91, 5.64], [10.74, 8.87, 8.18], [3.68, 0.24, 5.4]]}}, "density": {"method": "The volume that VASP's r²SCAN+rVV10 gave after the learned potential's quench.", "known_error": "It was 4% from the measured density (root mean square) in 45 oxide glasses and dense films.", "g_per_cm3": 2.33}, "thermal_conductivity": {"method": "Calculated by the harmonic theory of Allen and Feldman, in r²SCAN+rVV10 without spin, by our plane-wave PAW DFT code. That relaxed the cell's atoms again at its volume, to 0.003 eV/Å, and found its force constants by perturbation theory, at 500 eV and Γ. They were interpolated to 4×4×4 wavevectors, with the long-ranged forces of the Born charges. A mode's diffusivity sums its couplings to the others by the heat flux, and we gave that sum's delta function a Gaussian's standard deviation of 1.9 meV, which is four spacings of the lower half of the modes. The modes have Bose–Einstein statistics, and the structure is frozen at every temperature. Anharmonicity, the long free paths of sound waves, any electrons' heat and a film's interfaces are left out.", "known_error": "It usually reads low, and it failed its check on films. For about 55 bulk oxide glasses at room temperature, it gave a median 0.8 of the measured value, and 0.65 to 1.1 for eight in ten. About a quarter of those were measured as diffusivities, which we multiplied by our own heat capacities. For 19 oxide and nitride films the median was 0.8 too, but that range was 0.5 to 1.6, and it predicted the changes between one laboratory's films no better than assuming none. In–Zn and In–Ga–Zn oxides read 0.45 to 0.75, and no oxide of Hf or Zr could be checked. Other temperatures are nearly unchecked, and the cold values can be much lower still, as Si₃N₄'s was at 100 K.", "at_300_k_w_per_m_k": 0.905, "along_x_y_and_z_at_300_k_w_per_m_k": [0.871, 0.978, 0.866], "by_temperature_w_per_m_k": {"100 K": 0.384, "150 K": 0.571, "200 K": 0.714, "250 K": 0.822, "300 K": 0.905, "400 K": 1.02, "500 K": 1.09, "600 K": 1.14}}, "dielectric_response": {"method": "Perturbation theory in r²SCAN+rVV10 by our DFT code, on a shifted 2×2×2 mesh, with the ions' part from the harmonic modes at Γ. One soft mode can dominate that part in a cell.", "known_error": "These weren't themselves checked against measurements. In 356 oxide cells both constants were a median 2% above those of a method in VASP, whose static constant erred by about 25% against measured oxides. That one was 1.6 to 1.8 times too high for five of nine films with much La or Zr, and only 0.4 to 0.6 of the four highest measured constants, those of Nb₂O₅, SrTa₂O₆, LaLuO₃ and a bismuth borate.", "electronic_dielectric_constant": 2.87, "static_dielectric_constant": 5.51, "mean_born_charges_e": {"Al": 2.68, "B": 2.09, "N": -2.06, "O": -1.74, "Si": 3.11}}, "notes_on_the_results": {"caution": ["In this cell, as last relaxed in r²SCAN+rVV10 by our DFT code, boron has only two neighbours within 2 Å at 1 of 16 sites. The learned potential's fast quench often leaves such atoms, which a real glass needn't have. In r²SCAN+rVV10, cells with them typically have a harmonic mode at 1,800 to 2,100 cm⁻¹, which cells without them lack."]}, "run_times": ["r²SCAN+rVV10 relaxation, perturbation theory with a field and Allen–Feldman sums in our DFT code (101 atoms): 389 s on 16 vCPUs (AMD EPYC)."]}